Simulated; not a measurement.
{"formula": "Mg2RhSn", "space_group": "P6_3/mmc", "property": "Bader charges", "method": {"name": "r²SCAN, with Bader's analysis of the density", "program": "our DFT code", "known_error": "In our tests on over 100 crystals, our DFT code's and VASP's mean charges of an element differed by 0.01 e in the median, and by about 0.3 e at most, in perchlorates, where our DFT code's match a calculation with all the electrons."}, "notes": ["A Bader charge is not an oxidation state: in a salt it's usually smaller, and in an alloy it also counts how the atoms share the space.", "Our own script averages the atoms' charges, and gives any maximum of the density on a bond between two like atoms of a non-metal or metalloid to those atoms.", "Electrons between the atoms, as in an electride, count as an atom's unless the density has a maximum there.", "The values leave out spin–orbit coupling."], "values": {"mean_charges_e": {"Mg": 1.52, "Rh": -2.6, "Sn": -0.44}, "mean_basin_volumes_Å3": {"Mg": 6.9, "Rh": 35.0, "Sn": 28.0}}, "structure": {"cell": {"a": 4.529, "c": 8.64}, "sites": [["Mg", "4f", "1/3", "2/3", 0.5765], ["Rh", "2c", "1/3", "2/3", 0.25], ["Sn", "2b", 0, 0, 0.25]], "relaxed_in": "r²SCAN", "starting_structure": "a calculated one from the Open Quantum Materials Database"}, "ground_state": {"method": "r²SCAN", "program": "our DFT code", "energy_above_hull_meV_per_atom": 0, "magnetic_order": "none"}, "run_times": {"this_property": ["Our DFT code, r²SCAN single point with Bader charges (8 atoms, 726 k-points): 17 s on 4 vCPUs (AMD EPYC)."]}}